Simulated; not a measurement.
{"formula": "Cu3VS4", "space_group": "P-43m", "property": "relaxed structure and ground state", "method": {"name": "LDA", "program": "dft", "in_general": "The crystal is relaxed with density functional theory in a plane-wave PAW code, using LDA, the local density approximation, with spin. DFT starts from a learned potential's guess (PET-MAD or PET-OMat) where that lies near the starting structure, and from the starting structure too where the guess goes far. A few collinear magnetic orders are tried wherever a moment survives, and the relaxation keeps the starting symmetry unless such an order lowers it. All this is at 0 K, for perfectly ordered crystals, without zero-point energy, spin–orbit coupling, a Hubbard U or long-range dispersion forces.", "caveats": ["Its PAW files were made for PBE, and in tests two programs' LDA formation energies typically differed by 0.01 eV per atom, and by 0.02 in oxides."]}, "structure": {"cell": {"a": 5.243}, "sites": [["Cu", "3c", 0, 0.5, 0.5], ["V", "1b", 0.5, 0.5, 0.5], ["S", "4e", 0.259, 0.259, 0.259]], "relaxed_in": "LDA", "starting_structure": "a measured one from the Crystallography Open Database", "before_relaxation": {"space_group": "P-43m", "cell": {"a": 5.391}, "sites": [["Cu", "3c", 0, 0.5, 0.5], ["V", "1b", 0.5, 0.5, 0.5], ["S", "4e", 0.2628, 0.2628, 0.2628]]}}, "values": {"volume_Å3_per_atom": 18.02, "density_g_per_cm3": 4.26, "formation_energy_eV_per_atom": -0.643, "band_gap_eV": 1.05, "least_direct_gap_eV": 1.44, "magnetic_order": "none"}, "measured": ["Measured at an unlisted temperature: a = 5.391 Å (Trojer, American Mineralogist 51, 890, 1966; COD 9000142). The relaxed volume is 8.0% smaller. In the measured cell, the relaxed fractional coordinates put every atom within 0.04 Å of its measured place."], "notes_on_the_results": {"notes": ["Relaxed Cu₃VS₄: space group P-43m, 8 atoms in the primitive cell, 18.02 Å³ per atom, 4.26 g/cm³", "Neighbours: Cu has 4 S at 2.24 Å and 2 V at 2.62 Å [CuS₄ tetrahedron]. V has 4 S at 2.19 Å and 6 Cu at 2.62 Å [VS₄ tetrahedron]. S has 1 V at 2.19 Å and 3 Cu at 2.24 Å. The shortest Cu–Cu distance is 3.71 Å.", "Formation energy: −0.643 eV per atom, from fcc Cu (space group Fm-3m), bcc V (space group Im-3m) and orthorhombic S₈ (space group Fddd).", "Magnetism: no moments survive from a start with parallel spins.", "Band gap (LDA): 1.05 eV, indirect, from R to X. The least direct gap is 1.44 eV, at a point near k = (0.5, 0.5, 0.19). Here k is in the reciprocal axes of the conventional cell."]}, "run_times": {"this_calculation": ["LDA single point, 2 runs (8 atoms): 2 s (256 k-points) and 4 s (54 k-points, spin-polarised) on 4 vCPUs (AMD EPYC).", "LDA relaxation (8 atoms, 54 k-points, 5 steps): 6 s on 4 vCPUs (AMD EPYC).", "LDA single point with band energies, 3 runs (8 atoms, 54 k-points): from 2 s (bands at 7 k-points) to 4 s (bands at 27 k-points) on 4 vCPUs (AMD EPYC), summing to 10 s.", "Together these used 88 vCPU-seconds."]}}